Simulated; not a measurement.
{"formula": "ScPd6Pb", "space_group": "P4/mmm", "property": "Bader charges", "method": {"name": "r²SCAN, with Bader's analysis of the density", "program": "our DFT code", "known_error": "In our tests on over 100 crystals, our DFT code's and VASP's mean charges of an element differed by 0.01 e in the median, and by about 0.3 e at most, in perchlorates, where our DFT code's match a calculation with all the electrons."}, "notes": ["Sites are numbered by element in the order of the structure's list, and are given only where an element's atoms differ by 0.05 e or more.", "A Bader charge is not an oxidation state: in a salt it's usually smaller, and in an alloy it also counts how the atoms share the space.", "Our own script averages the atoms' charges, and gives any maximum of the density on a bond between two like atoms of a non-metal or metalloid to those atoms.", "Electrons between the atoms, as in an electride, count as an atom's unless the density has a maximum there.", "The values leave out spin–orbit coupling."], "structure": {"cell": {"a": 4.023, "c": 8.047}, "sites": [["Sc", "1a", 0, 0, 0], ["Pd", "1c", 0.5, 0.5, 0], ["Pd", "1d", 0.5, 0.5, 0.5], ["Pd", "4i", 0, 0.5, 0.2426], ["Pb", "1b", 0, 0, 0.5]], "relaxed_in": "r²SCAN", "starting_structure": "a calculated one from the Alexandria database"}, "values": {"mean_charges_e": {"Sc": 1.68, "Pd": -0.39, "Pb": 0.66}, "charges_of_unlike_sites_e": {"Pd1": -0.49, "Pd2": -0.25, "Pd3": -0.4}, "mean_basin_volumes_Å3": {"Sc": 9.9, "Pd": 17.1, "Pb": 17.6}}, "ground_state": {"method": "r²SCAN", "program": "our DFT code", "energy_above_hull_meV_per_atom": 0, "magnetic_order": "none"}, "run_times": {"this_property": ["Our DFT code, r²SCAN single point with Bader charges (8 atoms, 648 k-points): 34 s on 4 vCPUs (Intel Xeon)."]}}